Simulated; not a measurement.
{"formula": "Ca4Ti4GeSi3O20", "space_group": "P1", "property": "electric field gradients and quadrupole couplings", "method": {"name": "r²SCAN", "program": "dft", "known_error": "In our tests on 74 crystals, 83 quadrupole couplings of various elements lay typically 10% from the measured ones, and within 25% four times in five, though small ones can be far off."}, "notes": ["The gradients are for atoms at rest. Vzz is the tensor's principal value of largest size. A coupling is the size of eQVzz/h, for the isotope's tabulated quadrupole moment Q (Stone, IAEA, INDC(NDS)-0833, 2021). A site's number counts its element's sites in the structure's order.", "The remaining notes are on the crystal's structure and ground state.", "The crystal's structure is within 0.1 Å of space group P2.", "In a wide-gap oxide of Ti, V, Nb, Ta, Mo or W, the gap in r²SCAN is typically 0 to 15% below the measured edge of absorption, by our tests."], "caution": "Some of these results are doubtful; see the notes after them.", "values": {"sites": {"Ca1": {"Vzz_1e21_V_per_m2": 5.15, "asymmetry": 0.49, "isotope": "43Ca", "quadrupole_coupling_size_MHz": 5.08, "highest_NQR_line_MHz": 1.06}, "Ca2": {"Vzz_1e21_V_per_m2": 4.82, "asymmetry": 0.52, "isotope": "43Ca", "quadrupole_coupling_size_MHz": 4.76, "highest_NQR_line_MHz": 0.991}, "Ca3": {"Vzz_1e21_V_per_m2": 5.6, "asymmetry": 0.22, "isotope": "43Ca", "quadrupole_coupling_size_MHz": 5.52, "highest_NQR_line_MHz": 1.18}, "Ca4": {"Vzz_1e21_V_per_m2": 5.18, "asymmetry": 0.65, "isotope": "43Ca", "quadrupole_coupling_size_MHz": 5.11, "highest_NQR_line_MHz": 1.05}, "Ti1": {"Vzz_1e21_V_per_m2": -8.93, "asymmetry": 0.22, "Vzz_axis": "towards a neighbouring O", "isotope": "49Ti", "quadrupole_coupling_size_MHz": 53.3, "highest_NQR_line_MHz": 11.4}, "Ti2": {"Vzz_1e21_V_per_m2": -8.96, "asymmetry": 0.22, "Vzz_axis": "towards a neighbouring O", "isotope": "49Ti", "quadrupole_coupling_size_MHz": 53.5, "highest_NQR_line_MHz": 11.4}, "Ti3": {"Vzz_1e21_V_per_m2": -8.14, "asymmetry": 0.48, "Vzz_axis": "towards a neighbouring O", "isotope": "49Ti", "quadrupole_coupling_size_MHz": 48.6, "highest_NQR_line_MHz": 10.2}, "Ti4": {"Vzz_1e21_V_per_m2": -8.16, "asymmetry": 0.49, "Vzz_axis": "towards a neighbouring O", "isotope": "49Ti", "quadrupole_coupling_size_MHz": 48.7, "highest_NQR_line_MHz": 10.2}, "Ge": {"Vzz_1e21_V_per_m2": 2.42, "asymmetry": 0.45, "isotope": "73Ge", "quadrupole_coupling_size_MHz": 11.5, "highest_NQR_line_MHz": 1.88}, "Si1": {"Vzz_1e21_V_per_m2": -0.75, "asymmetry": 0.69}, "Si2": {"Vzz_1e21_V_per_m2": -0.73, "asymmetry": 0.95}, "Si3": {"Vzz_1e21_V_per_m2": 0.78, "asymmetry": 0.53}, "O1": {"Vzz_1e21_V_per_m2": -0.65, "asymmetry": 0.59, "isotope": "17O", "quadrupole_coupling_size_MHz": 0.405, "highest_NQR_line_MHz": 0.115}, "O2": {"Vzz_1e21_V_per_m2": -0.93, "asymmetry": 0.31, "isotope": "17O", "quadrupole_coupling_size_MHz": 0.578, "highest_NQR_line_MHz": 0.17}, "O3": {"Vzz_1e21_V_per_m2": 5.03, "asymmetry": 0.2, "isotope": "17O", "quadrupole_coupling_size_MHz": 3.12, "highest_NQR_line_MHz": 0.927}, "O4": {"Vzz_1e21_V_per_m2": 8.45, "asymmetry": 0.15, "isotope": "17O", "quadrupole_coupling_size_MHz": 5.23, "highest_NQR_line_MHz": 1.56}, "O5": {"Vzz_1e21_V_per_m2": 4.94, "asymmetry": 0.32, "isotope": "17O", "quadrupole_coupling_size_MHz": 3.06, "highest_NQR_line_MHz": 0.901}, "O6": {"Vzz_1e21_V_per_m2": 8.2, "asymmetry": 0.16, "isotope": "17O", "quadrupole_coupling_size_MHz": 5.08, "highest_NQR_line_MHz": 1.52}, "O7": {"Vzz_1e21_V_per_m2": 5.14, "asymmetry": 0.35, "isotope": "17O", "quadrupole_coupling_size_MHz": 3.18, "highest_NQR_line_MHz": 0.933}, "O8": {"Vzz_1e21_V_per_m2": 5.03, "asymmetry": 0.3, "isotope": "17O", "quadrupole_coupling_size_MHz": 3.11, "highest_NQR_line_MHz": 0.918}, "O9": {"Vzz_1e21_V_per_m2": 4.84, "asymmetry": 0.2, "isotope": "17O", "quadrupole_coupling_size_MHz": 3.0, "highest_NQR_line_MHz": 0.892}, "O10": {"Vzz_1e21_V_per_m2": 5.0, "asymmetry": 0.19, "isotope": "17O", "quadrupole_coupling_size_MHz": 3.09, "highest_NQR_line_MHz": 0.922}, "O11": {"Vzz_1e21_V_per_m2": -1.23, "asymmetry": 0.51, "isotope": "17O", "quadrupole_coupling_size_MHz": 0.758, "highest_NQR_line_MHz": 0.217}, "O12": {"Vzz_1e21_V_per_m2": -0.76, "asymmetry": 0.81, "isotope": "17O", "quadrupole_coupling_size_MHz": 0.468, "highest_NQR_line_MHz": 0.128}, "O13": {"Vzz_1e21_V_per_m2": 5.04, "asymmetry": 0.19, "isotope": "17O", "quadrupole_coupling_size_MHz": 3.12, "highest_NQR_line_MHz": 0.929}, "O14": {"Vzz_1e21_V_per_m2": 4.88, "asymmetry": 0.2, "isotope": "17O", "quadrupole_coupling_size_MHz": 3.02, "highest_NQR_line_MHz": 0.898}, "O15": {"Vzz_1e21_V_per_m2": 5.0, "asymmetry": 0.29, "isotope": "17O", "quadrupole_coupling_size_MHz": 3.1, "highest_NQR_line_MHz": 0.915}, "O16": {"Vzz_1e21_V_per_m2": 5.11, "asymmetry": 0.33, "isotope": "17O", "quadrupole_coupling_size_MHz": 3.16, "highest_NQR_line_MHz": 0.928}, "O17": {"Vzz_1e21_V_per_m2": 8.2, "asymmetry": 0.15, "isotope": "17O", "quadrupole_coupling_size_MHz": 5.07, "highest_NQR_line_MHz": 1.52}, "O18": {"Vzz_1e21_V_per_m2": 4.97, "asymmetry": 0.31, "isotope": "17O", "quadrupole_coupling_size_MHz": 3.08, "highest_NQR_line_MHz": 0.906}, "O19": {"Vzz_1e21_V_per_m2": 8.46, "asymmetry": 0.14, "isotope": "17O", "quadrupole_coupling_size_MHz": 5.24, "highest_NQR_line_MHz": 1.56}, "O20": {"Vzz_1e21_V_per_m2": 5.02, "asymmetry": 0.2, "isotope": "17O", "quadrupole_coupling_size_MHz": 3.11, "highest_NQR_line_MHz": 0.926}}}, "structure": {"cell": {"a": 6.599, "b": 7.066, "c": 8.742, "alpha": 90.02, "beta": 89.99, "gamma": 113.81}, "sites": [["Ca", "1a", 0, 0, 0], ["Ca", "1a", -0.0002, 0.5005, 0.6539], ["Ca", "1a", 0.5004, 0.9967, 0.4959], ["Ca", "1a", 0.5003, 0.497, 0.1569], ["Ti", "1a", -0.0013, 0.2523, 0.3237], ["Ti", "1a", 0.0009, 0.7489, 0.3231], ["Ti", "1a", 0.4978, 0.7426, 0.8293], ["Ti", "1a", 0.5023, 0.246, 0.8262], ["Ge", "1a", 0.0004, 0.9999, 0.6447], ["Si", "1a", 0.0001, 0.4996, 0.0062], ["Si", "1a", 0.4997, 0.4988, 0.508], ["Si", "1a", 0.4998, 0.9988, 0.1447], ["O", "1a", -0.0003, 0.4995, 0.3937], ["O", "1a", -0.0003, 0.9994, 0.2588], ["O", "1a", 0.0999, 0.3663, 0.113], ["O", "1a", 0.1097, 0.8569, 0.5345], ["O", "1a", 0.1848, 0.6587, 0.8908], ["O", "1a", 0.1896, 0.1731, 0.7719], ["O", "1a", 0.3129, 0.3405, 0.3923], ["O", "1a", 0.3143, 0.8393, 0.2599], ["O", "1a", 0.3997, 0.1322, 0.0392], ["O", "1a", 0.4007, 0.6324, 0.6149], ["O", "1a", 0.4995, 0.4993, 0.8994], ["O", "1a", 0.4998, 0.9994, 0.7568], ["O", "1a", 0.5988, 0.365, 0.6143], ["O", "1a", 0.6004, 0.8656, 0.0396], ["O", "1a", 0.6849, 0.1588, 0.26], ["O", "1a", 0.6863, 0.6581, 0.3927], ["O", "1a", 0.8111, 0.8263, 0.7714], ["O", "1a", 0.815, 0.3409, 0.8907], ["O", "1a", 0.8907, 0.1426, 0.5347], ["O", "1a", 0.8998, 0.6325, 0.1131]], "relaxed_in": "r²SCAN", "starting_structure": "a calculated one from the Materials Project"}, "ground_state": {"method": "r²SCAN", "program": "dft", "energy_above_hull_meV_per_atom": 1, "magnetic_order": "none"}, "notes_on_the_results": {"notes": ["Where the asymmetry is near 1, Vzz's sign and axis say little."]}, "run_times": {"this_property": ["r²SCAN single point with electric field gradients (32 atoms, 120 k-points): 42 s on 16 vCPUs (AMD EPYC)."]}}